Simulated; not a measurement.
{"formula": "C5H5CuN3O5", "space_group": "Pnma", "property": "orbital make-up of the electronic states", "method": {"name": "r²SCAN+rVV10, with Löwdin's projections of the states", "program": "our DFT code", "known_error": "In our tests on 61 crystals, our DFT code and VASP agreed within 0.05 eV on a centre and 1 point on a share nine times in ten, but another choice of orbitals often changes a share by 10 to 60% of itself, and typically moves a centre by 0.1 eV, or by 0.3 for an early metal's d and 0.7 for a metal's p."}, "notes": ["Our DFT code projects the states on free atoms' orbitals, made orthogonal by Löwdin's method, and our own script averages over energy, so counts and shares are approximate.", "A shell's centre is the mean energy of the middle 80% of its filled states, over all its element's atoms, and its marks are the means around their 10% and 90% points. Its count includes its share of the bonds, so a formally empty shell has one too.", "What a shell has below the lowest energy that is counted, as in the 2s bands of N, O and F, is left out, so its count can be short.", "Energies are from the valence-band top, and states are counted down to −12 eV. A shell may have gaps between its marks, so its centre is a mean and needn't be a level. Weight in a distant band can pull a mark far out, and the centre too.", "The shares of the highest filled and the lowest empty state are means over any states that are degenerate with them. Those within 0.3 eV can differ, since a flatter band nearby can outweigh that state.", "The rest of the states lies in shells that aren't named, such as most elements' outer s, or in no orbital, as between the atoms. Most metals' empty p shells aren't projected on, so their neighbours' counts and shares take in part of that weight.", "The remaining notes are on the crystal's structure and ground state.", "Without a U, the gap in r²SCAN+rVV10 of a compound with moments on an open d shell can be several times too narrow.", "r²SCAN+rVV10 can choose the wrong magnetic order, or give one to a crystal that really has none."], "structure": {"cell": {"a": 7.657, "b": 6.66, "c": 14.728}, "sites": [["Cu", "4c", 0.1162, 0.25, 0.1796], ["C", "4c", 0.2837, 0.25, 0.3598], ["C", "8d", 0.0685, 0.6462, 0.2608], ["C", "8d", 0.1294, 0.6459, 0.1075], ["O", "4c", 0.0192, 0.25, 0.5317], ["O", "4c", 0.2361, 0.25, 0.9574], ["O", "4c", 0.2959, 0.25, 0.2741], ["O", "4c", 0.3607, 0.25, 0.0905], ["O", "4c", 0.418, 0.25, 0.4088], ["N", "4c", 0.3717, 0.25, 0.0041], ["N", "8d", 0.1017, 0.5449, 0.1841], ["H", "4c", 0.1553, 0.25, 0.3933], ["H", "8d", 0.0421, 0.5627, 0.3224], ["H", "8d", 0.1515, 0.5612, 0.046]], "relaxed_in": "r²SCAN+rVV10", "starting_structure": "a measured one from the Crystallography Open Database"}, "values": {"filled_shells": {"Cu 3d": {"electrons_per_atom": 9.3, "centre_eV": -2.17, "lower_mark_eV": -4.6, "upper_mark_eV": -0.7}, "C 2p": {"electrons_per_atom": 2.3, "centre_eV": -5.86, "lower_mark_eV": -9.0, "upper_mark_eV": -2.1}, "O 2p": {"electrons_per_atom": 4.6, "centre_eV": -3.69, "lower_mark_eV": -8.3, "upper_mark_eV": -0.9}, "N 2p": {"electrons_per_atom": 2.7, "centre_eV": -6.03, "lower_mark_eV": -8.7, "upper_mark_eV": -2.8}, "H 1s": {"electrons_per_atom": 0.6, "centre_eV": -6.52, "lower_mark_eV": -9.7, "upper_mark_eV": -3.3}}, "shares_within_0.3_eV_of_the_valence_band_top_percent": {"O 2p": 62, "Cu 3d": 25, "N 2p": 6, "C 2p": 2, "H 1s": 1, "the rest": 4}, "shares_within_0.3_eV_of_the_conduction_band_bottom_percent": {"Cu 3d": 59, "O 2p": 17, "N 2p": 12, "H 1s": 2, "C 2p": 2, "the rest": 8}, "shares_of_the_highest_filled_state_percent": {"O 2p": 60, "Cu 3d": 30, "N 2p": 4, "C 2p": 1, "H 1s": 1, "the rest": 4}, "shares_of_the_lowest_empty_state_percent": {"Cu 3d": 60, "O 2p": 14, "N 2p": 13, "H 1s": 3, "C 2p": 2, "the rest": 8}}, "ground_state": {"method": "r²SCAN+rVV10", "program": "our DFT code", "energy_above_hull_meV_per_atom": 424, "magnetic_order": "antiferromagnetic"}, "run_times": {"this_property": ["Our DFT code, r²SCAN+rVV10 single point with density of states (152 atoms, 36 k-points, 160-point k-mesh for the density of states, spin-polarised): 20 min on 16 vCPUs (AMD EPYC)."]}}